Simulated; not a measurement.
{"formula": "Sr2Rh4Sn3Sb", "space_group": "P-4m2", "property": "surface energy and work function", "of": {"face": "(1 0 1)", "terminations": ["RhSb, with RhSn at 0.53 Å beneath it as cut", "2 Sr, with RhSn at 1.05 Å beneath it as cut"]}, "method": {"name": "r²SCAN on a slab", "program": "dft", "known_error": "In our r²SCAN tests, work functions were 0.2 eV too low on average and up to 0.7 (37 faces of 16 crystals), and five elements' mean surface energies within 21% of measurement; compounds' are untested."}, "notes": ["The surface stress is rough: in our test on one face of a metal, it went from 0.8 to 1.9 N/m with the mesh and the thickness.", "The cut breaks 15.1 Sr–Rh (3.47 to 3.51 Å), 9.5 Sr–Sn (3.48 to 3.53 Å), 5.7 Rh–Sn (2.64 to 2.65 Å), 5.7 Sr–Sb (3.53 Å), 3.8 Rh–Rh (3.23 Å), 3.8 Sn–Sb (3.23 Å) and 1.9 Rh–Sb (2.65 Å) bonds per nm², for the two new faces together.", "The slab's two sides differ, so its energy and stress are their means, and any pair of numbers is in the order of the terminations.", "The slab is bare and stoichiometric. A learned potential (PET-OMat) chose its cut and starting positions, from which r²SCAN relaxed it, with its middle held. A reconstruction may have been missed, and no other thickness was tried.", "The values leave out spin–orbit coupling."], "structure": {"cell": {"a": 4.571, "c": 10.619}, "sites": [["Sr", "2g", 0, 0.5, 0.2461], ["Rh", "1a", 0, 0, 0], ["Rh", "1b", 0.5, 0.5, 0], ["Rh", "2g", 0, 0.5, 0.6256], ["Sn", "1c", 0.5, 0.5, 0.5], ["Sn", "2g", 0, 0.5, 0.8747], ["Sb", "1d", 0, 0, 0.5]], "relaxed_in": "r²SCAN", "starting_structure": "a calculated one from the Alexandria database", "slab": {"atoms": 30, "thickness_A": 12.6, "surface_cell": {"a": 4.57, "b": 11.56, "gamma": 90.0}}}, "values": {"mean_surface_energy_J_per_m2": 1.08, "work_function_eV": [4.73, 2.3], "mean_tensile_surface_stress_averaged_over_directions_N_per_m": 0.8, "outer_atoms_move_out_from_slab_middle_A": [{"Rh": -0.54, "Sb": 0.08}, {"Sr": -0.27}]}, "ground_state": {"method": "r²SCAN", "program": "dft", "energy_above_hull_meV_per_atom": 17, "magnetic_order": "none"}, "notes_on_the_results": {"notes": ["Another cut of this face gives 1.05 J/m², as the mean of its two sides.", "Another cut of this face gives 1.07 J/m², as the mean of its two sides."]}, "run_times": {"this_property": ["The learned potential PET-OMat, first guess at the structure, which DFT may not use (10 atoms): 9 s on 4 vCPUs (Intel Xeon).", "The learned potential PET-OMat, screening and relaxations of candidate slabs, 3 runs (at most 112 atoms): from 47 s (1 face) to 6.0 min (13 faces) on 16 vCPUs (AMD EPYC), summing to 8.2 min.", "r²SCAN relaxation in a fixed cell, 6 runs (cell with vacuum): from 20 s (10 atoms, 64 k-points, 4 steps) to 3.0 min (60 atoms, 16 k-points, 5 steps) on 16 vCPUs, summing to 10 min.", "r²SCAN single point, 10 runs: from 22 s (10 atoms, 1,008 k-points) to 4.3 min (60 atoms, 30 k-points, cell with vacuum) on 16 vCPUs (Intel Xeon), summing to 15 min.", "r²SCAN single point (10 atoms, 144 k-points, cell with vacuum): 68 s on 4 vCPUs (Intel Xeon).", "Together these used 9.0 vCPU-hours.", "These runs were for 6 cuts of its faces together."]}}